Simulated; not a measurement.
{"formula": "ZnGa2AlAs4", "space_group": "I-42m", "property": "relaxed structure and formation energy", "method": {"name": "r²SCAN", "program": "dft", "known_error": "On compounds other than oxides and halides in our tests, it missed measured formation enthalpies by 0.06 eV per atom and volumes by 1.6% on average. Its competing phases and elements may have used any of our builds. Put on one zero, their energies agreed within 0.13 meV per atom in nine of ten, but about one magnetic run in fifty ended in another state."}, "notes": ["A learned potential took the relaxation's first steps, and DFT finished it. No distortion of lower symmetry was looked for, except any that an order of spins or orbitals brings, so the crystal may be unstable against one.", "The hull is built from a list of measured and predicted phases of these elements, in the same method. Most of those were relaxed by a learned potential and then loosely by DFT, which in a few left the potential's cell as it was.", "The states at the Fermi level are averaged over about 0.1 eV.", "Our list of phases has no other structure of this formula, so none was compared."], "structure": {"cell": {"a": 5.652, "c": 11.344}, "sites": [["Zn", "2a", 0, 0, 0], ["Ga", "4d", 0, 0.5, 0.25], ["Al", "2b", 0, 0, 0.5], ["As", "8i", 0.2488, 0.2488, 0.1245]], "relaxed_in": "r²SCAN", "before_relaxation": {"source": "a calculated one from the Alexandria database", "space_group": "I-42m", "cell": {"a": 5.714, "c": 11.523}, "sites": [["Zn", "2a", 0, 0, 0], ["Ga", "4d", 0, 0.5, 0.25], ["Al", "2b", 0, 0, 0.5], ["As", "8i", 0.2492, 0.2492, 0.1241]]}}, "values": {"formation_energy_eV_per_atom": -0.375, "energy_above_hull_meV_per_atom": 64, "cohesive_energy_eV_per_atom": 3.15, "band_gap_eV": 0.0, "states_at_fermi_level_per_eV_per_atom": 0.33, "unenhanced_sommerfeld_coefficient_mJ_per_K2_per_mol_of_atoms": 0.77, "density_g_per_cm3": 4.87, "volume_Å3_per_atom": 22.65, "magnetic_order": "none", "dimensions_of_bonding": 3, "is_polar": false, "nearest_neighbours_Å": {"Zn–As": 2.44, "Al–As": 2.45, "Ga–As": 2.45}, "neighbours": {"Zn": "4 As at 2.44 Å [ZnAs₄ tetrahedron]", "Ga": "4 As at 2.45 Å [GaAs₄ tetrahedron]", "Al": "4 As at 2.45 Å [AlAs₄ tetrahedron]", "As": "1 Zn at 2.44 Å, 2 Ga at 2.45 Å and 1 Al at 2.45 Å"}, "shortest_distances_of_other_pairs_Å": {"Zn–Al": 4.0, "Ga–Ga": 4.0}, "lowest_mixture_of_other_formulas": [{"formula": "GaAs", "space_group": "F-43m", "share_of_atoms": 0.5, "formation_energy_eV_per_atom": -0.454, "structure_is_from": "the Materials Project"}, {"formula": "AlAs", "space_group": "F-43m", "share_of_atoms": 0.25, "formation_energy_eV_per_atom": -0.626, "structure_is_from": "the Materials Project"}, {"formula": "Zn3As2", "space_group": "I4_1/acd", "share_of_atoms": 0.156, "formation_energy_eV_per_atom": -0.221, "structure_is_from": "the Materials Project"}, {"formula": "ZnAs2", "space_group": "P2_1/c", "share_of_atoms": 0.094, "formation_energy_eV_per_atom": -0.223, "structure_is_from": "the Materials Project"}], "energy_above_that_mixture_meV_per_atom": 64}, "notes_on_the_results": {"notes": ["Through its 4 As, Zn shares corners with 8 Ga and 4 Al. Through its 4 As, Ga shares corners with 4 Zn, 4 Ga (Ga–As–Ga 109°) and 4 Al. Through its 4 As, Al shares corners with 4 Zn and 8 Ga.", "The formation energy is relative to hcp Zn, α-Ga, fcc Al and black As (not its usual form).", "No moments survive from a start with parallel spins."]}, "run_times": {"relaxation_and_ground_state": ["The learned potential PET-MAD, first guess at the structure, which DFT may not use (8 atoms): 14 s on 4 vCPUs (AMD EPYC).", "r²SCAN single point, 4 runs (8 atoms): from 7 s (200 k-points, light settings) to 17 s (600 k-points) on 4 vCPUs (AMD EPYC), summing to 46 s.", "r²SCAN relaxation (8 atoms, 200 k-points, 5 steps): 17 s on 4 vCPUs (AMD EPYC).", "r²SCAN single point with band energies (8 atoms, 245 k-points, bands at 114 k-points): 21 s on 4 vCPUs (AMD EPYC).", "Together these used 6.5 vCPU-minutes."]}}